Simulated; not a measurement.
{"formula": "YInF6", "space_group": "Fm-3m", "property": "point defect", "of": {"defect": "Zr on In's site"}, "method": {"name": "r²SCAN supercell at one k-point, searched from several starting structures in PBEsol, corrected for its size, and set against HSE06's band edges", "program": "VASP 6.6.1, with our DFT code for the band edges and the permittivity, and pydefect 0.10.1 for the correction"}, "notes": ["Each charge's spin was chosen at a k-point that splits degenerate levels, and in PBEsol unless another came close there, so a higher one may be the true one. Only the nearest neighbours are listed, so longer bonds may be left out.", "The remaining notes are on the crystal's structure and ground state.", "The gap of a halide in r²SCAN is typically 25 to 35% too narrow, by our tests."], "caution": "Some of these results are doubtful; see the notes after them.", "structure": {"cell": {"a": 8.488}, "sites": [["Y", "4a", 0, 0, 0], ["In", "4b", 0.5, 0.5, 0.5], ["F", "24e", 0.2558, 0, 0]], "relaxed_in": "r²SCAN", "starting_structure": "a calculated one from the Alexandria database"}, "values": {"stable_charges": null, "transition_levels": null, "formation_energy_with_fermi_level_at_valence_band_top_eV": null, "formation_energy_with_fermi_level_in_mid_gap_eV": null}, "ground_state": {"method": "r²SCAN", "program": "our DFT code", "energy_above_hull_meV_per_atom": 53, "magnetic_order": "none"}, "notes_on_the_results": {"notes": ["Charges from +1 to −3 were calculated, in a supercell of 48 atoms whose images lie 10.4 Å apart. There, at one mean-value k-point, away from Γ, VASP relaxed 17 defect structures with PBEsol, and then, with r²SCAN, the best at each charge that the defect held. A relaxation stops, often at its first step in the second functional, once it is predicted to gain under 4 meV more in the first or 8 meV in the second, and that gain is counted. One that runs out of steps may have up to 50 meV left. The size correction (after Kumagai and Oba) uses a static permittivity of 5.5.", "The band edges are HSE06's, by our DFT code, 8.3 eV apart. Aligned by the mean electrostatic potential, HSE06's valence-band top lies 1.10 eV below r²SCAN's, and its conduction-band bottom 0.31 eV above r²SCAN's, whose gap is 6.89 eV with the supercell's settings. Unless it is said below, a deep level stays put while those edges move, so its depth changes by that edge's shift.", "The defect's levels aren't settled, since at a charge of −2 and −3 the whole cell rearranged.", "The study goes on without counting those runs of the defect, so none of the numbers below is settled. That leaves no calculated state at a charge of −2 and −3, though one there may be stable. It may lie far lower, so any formation energy below may be far too high, and any charge beyond those that were calculated is a guess. As the Fermi level rises through the gap, the defect's charge goes from +1 to 0, then −1. (+1/0) lies 6.13 eV above the valence-band top and 2.17 eV below the conduction-band bottom: its electron traps itself on a single Zr (one with 6 F neighbours). That comes from the closed shell's own orbital, counted from the band edge, which avoids the self-interaction that spreads such a carrier. This level moves with that edge, so HSE06's shift is no part of its depth. (0/−1) isn't settled: it comes out 7.48 eV above the valence-band top and 0.82 eV below the conduction-band bottom, but would move towards the trapped electron's level by as much as that one is too deep. The crossing (+1/−1) doesn't depend on that, and lies 6.80 eV above the valence-band top.", "At a charge of +1, it has 6 F at 2.02 Å, where In had 6 F at 2.07 Å. At a charge of −1, it has 7 F at 2.05 to 2.14 Å, where In had 6 F at 2.07 Å, and lies 0.3 Å off the site, and one F atom has moved 2.6 Å towards the defect's site. At a charge of 0 the defect has the trapped electron. 88% of its orbital is on one Zr. The Zr's 6 bonds to F, of 2.02 Å, lengthen by between 0.04 and 0.11 Å.", "Formation energy, not settled: −1.44 eV with the Fermi level in mid-gap (−5.58 eV at the valence-band top and −0.27 eV at the conduction-band bottom), under the conditions of growth that favour the defect most, with chemical potentials, counted from the elements at 0 K, of −5.38 eV for Zr and −0.05 eV for In, in equilibrium with solid InF₃ from the Materials Project, solid InF₂ from Alexandria and solid InZr₃F₁₅ from the Materials Project. Where the energy is below zero, the defect would form until it had moved the Fermi level. These energies put the crystal 53 meV per atom above its competing phases of other formulas, so it is taken as level with them, which narrows the chemical potentials' range or fixes them.", "At a charge of 0 the defect can capture a hole from the valence-band top, which frees 6.13 eV. Its luminescence isn't settled, since its levels aren't, so these numbers are only for information. The atoms then move, by 1.5 amu^½ Å in mass-weighted distance, and give 1.52 eV to phonons, so the emission peaks at 4.61 eV. Of that relaxation, 0.69 eV is the correction for the cell's size, mostly for the ions' polarisation beyond it. The motion and its forces are only those within the cell. By the forces that set off that motion, the phonons' mean energy is 73 meV, and so the Huang–Rhys factor is 21. That makes the band 0.79 eV wide at half its height in the cold, and 0.83 eV at 300 K. The two states' parabolas cross 3.5 eV up, which is the classical barrier to capture without light. Any error in HSE06's gap passes into these energies.", "At a charge of −1, −2 and −3 at least one starting structure didn't settle, or rearranged the whole cell, and is left out. Where Zr has a partly filled d or f shell, its levels are less sure, since r²SCAN misplaces such a shell.", "These further numbers aren't settled. States at a charge of −2 and −3 aren't counted, since the whole cell rearranged. If they are counted, then by r²SCAN's own states, at +1, 0, −1, −2 and −3, without the trapped one, (−1/−3) lies 0.78 eV below the conduction-band bottom, and the uncounted state at a charge of −2 misses being stable by 0.44 eV."], "on_the_method": {"known_error": "Twenty donors' levels were 0.15 eV from measured ones on average, but the seven deeper than 0.1 eV were 0.4 off and the worst 1.4; formation energies were 0.5 eV off for Schottky and Frenkel pairs, nearly all in halides, and a like calculation of neutral oxygen vacancies was 0.8 eV off."}}, "run_times": {"this_property": ["Our DFT code, r²SCAN single point (8 atoms, 4×4×4 k-mesh): 7 s on 4 vCPUs (Intel Xeon).", "Our DFT code, HSE06 single point (8 atoms, 3×3×3 k-mesh): 4 s on 16 vCPUs (AMD EPYC).", "Our DFT code, r²SCAN single point with band energies (8 atoms, 5×5×5 k-mesh, bands at 4 k-points): 8 s on 4 vCPUs (Intel Xeon).", "Our DFT code, r²SCAN DFPT Γ-point phonons, permittivity and Born charges with their ground state (8 atoms, 4×4×4 k-mesh, further k-points of its own for the field's response): 26 s on 4 vCPUs (AMD EPYC).", "pydefect, finite-size charge corrections, 26 runs: 1 to 5 s each on 4 vCPUs, summing to 56 s.", "Its runs, timed or not, include those on the perfect crystal, and any on an element, but not those behind its hull of competing phases."]}}